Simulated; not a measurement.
{"formula": "ZnSiAs2", "space_group": "I-42d", "property": "point defect", "of": {"defect": "As on Zn's site"}, "method": {"name": "HSE06 supercell at one k-point, with the atoms held where r²SCAN left them after a search in PBEsol, and corrected for its size", "program": "VASP 6.6.1, with our DFT code for the band gap and the permittivities, and pydefect 0.10.1 for the correction", "known_error": "This sort of defect wasn't checked systematically, but donors' levels deeper than 0.1 eV were 0.3 eV from measured ones on average, and anion vacancies' 0.5 eV."}, "notes": ["Only the nearest neighbours are listed, so longer bonds may be left out.", "The remaining notes are on the crystal's structure and ground state.", "The gap in r²SCAN is typically 20 to 30% too narrow, by our tests."], "caution": "Some of these results are doubtful; see the notes after them.", "values": {"host_band_gap_eV": 1.77, "stable_charges": [2, 1, 0, -1], "transition_levels": [{"charges": "+2/+1", "above_valence_band_eV": 0.24, "below_conduction_band_eV": 1.52}, {"charges": "+1/0", "above_valence_band_eV": 1.2, "below_conduction_band_eV": 0.57}, {"charges": "0/-1", "above_valence_band_eV": 1.31, "below_conduction_band_eV": 0.46}]}, "structure": {"cell": {"a": 5.606, "c": 10.926}, "sites": [["Zn", "4a", 0, 0, 0], ["Si", "4b", 0, 0, 0.5], ["As", "8d", 0.2628, 0.25, 0.125]], "relaxed_in": "r²SCAN", "starting_structure": "a calculated one from the Materials Project"}, "ground_state": {"method": "r²SCAN", "program": "our DFT code", "energy_above_hull_meV_per_atom": 0, "magnetic_order": "none"}, "notes_on_the_results": {"notes": ["Charges from +3 to −3 were calculated, in a supercell of 48 atoms whose images lie 10.4 Å apart. There, at one mean-value k-point, away from Γ, VASP relaxed 22 defect structures with PBEsol, and then, with r²SCAN, the best at each charge that the defect held. A relaxation stops, often at its first step in the second functional, once it is predicted to gain under 4 meV more in the first or 8 meV in the second, and that gain is counted. One that runs out of steps may have up to 50 meV left. The size correction (after Kumagai and Oba) uses a static permittivity of 12.6.", "VASP then ran HSE06 on seven of the defect's structures and on the perfect cell, with the atoms held. Those are the states that were stable in r²SCAN or might become so, and the hybrid hasn't tested any other charge. The valence-band top is the perfect cell's highest level, moved by r²SCAN's step from its k-point to the true top, and the gap of 1.8 eV is HSE06's by our DFT code.", "As the Fermi level rises through the gap, the defect's charge goes from +2 to +1, then 0, then −1. (+2/+1) lies 0.24 eV above the valence-band top and 1.52 eV below the conduction-band bottom. (+1/0) lies 1.20 eV above the valence-band top and 0.57 eV below the conduction-band bottom. (0/−1) lies 1.31 eV above the valence-band top and 0.46 eV below the conduction-band bottom.", "Counting from the valence-band top, the study from r²SCAN's energies, in the same gap, has (+2/+1) at 0.18 eV; (+1/0) at 1.12 eV; (0/−1) at 1.29 eV.", "At a charge of +2, with one unpaired electron and 77% of the atoms' spin on five As, it has 4 As at 2.57 Å, where Zn had 4 As at 2.45 Å. At a charge of +1, it has 4 As at 2.57 to 2.63 Å, where Zn had 4 As at 2.45 Å. At a charge of 0, with one unpaired electron and 74% of the atoms' spin on two As, it has 4 As at 2.52 to 2.89 Å, where Zn had 4 As at 2.45 Å, and lies 0.6 Å off the site. At a charge of −1, it has 3 As at 2.50 to 2.71 Å and 1 Zn at 2.57 Å, where Zn had 4 As at 2.45 Å, and lies 0.9 Å off the site, and one As atom has moved 0.9 Å away from the defect's site.", "That near the valence-band top, and at so high a charge, (+2/+1) may not lie in the gap at all, given the error of the correction for the cell's size.", "The charge 0 is stable by only 0.06 eV, which is within this method's error, so it may not be stable at all."]}, "run_times": {"this_property": ["Our DFT code, r²SCAN single point (8 atoms, 75 k-points): 4 s on 4 vCPUs (AMD EPYC).", "Our DFT code, HSE06 single point with band energies (8 atoms, 5×5×5 k-mesh, bands at 3 k-points): 44 s on 16 vCPUs (AMD EPYC).", "Our DFT code, r²SCAN single point with band energies (8 atoms, 5×5×5 k-mesh, bands at 4 k-points): 4 s on 4 vCPUs (AMD EPYC).", "Our DFT code, r²SCAN DFPT Γ-point phonons, permittivity and Born charges with their ground state (8 atoms, 147 k-points, 9×9×9 k-mesh for the density and further k-points of its own for the field's response): 49 s on 16 vCPUs (AMD EPYC).", "pydefect, finite-size charge corrections, 31 runs: 1 to 2 s each on 4 vCPUs, summing to 61 s.", "Its runs, timed or not, include those on the perfect crystal, and the semilocal search for the defect's structures."]}}